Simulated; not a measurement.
{"series": "Core levels of the products of the adsorption of compounds of Mo on bare Si(100), with buckled dimers (p(2×2))", "what_changes": "the ligands", "about": "These values are gathered from the members' own records, and the series may have further members that aren't given here. A pair of members is compared in the methods that have both. The methods disagree on it if two put it in opposite orders, each by more than any stated margin, and it's otherwise too close to tell if one is within that margin. Signs are counted likewise. A percentage is null where the mean size is within the margin. Agreement between methods doesn't show that they're right.", "quantities": [{"quantity": "Mo 3d5/2 binding energy from the clean face's vacuum level, in eV", "methods_and_checks": ["Plane-wave PAW DFT in VASP 6.6.1, as the difference of total energies with and without a core hole, corrected on a surface for the hole's periodic images. Each functional takes the same structure, which r²SCAN+rVV10 in our DFT code relaxed, mostly from a learned potential's proposal. Each element's binding energies are tied to one measured line, so the functionals' agreement on their size shows little, and it's their changes between members that test them. The runs have a frozen core, and on our test molecules r²SCAN's 2p shifts of Al, Si, P and S were on average 6 to 7% larger than all-electron PySCF's, by up to 0.6 eV, and some metals' were off by as large a share or more. A small shift whose initial- and final-state parts nearly cancel can be off by a larger one. A member with unlike atoms of an element gives the sort that its note names. Unless the quantity names an element, that atom can be of another element from one member to the next, as the one that binds comes first. Outside metals each face has its own zero, its vacuum level, so a change of binding energy between faces includes that of their potentials, and spectra wouldn't show it as it stands. Members can differ in their site and coverage, and their own records have the known errors."], "members": [{"member": "MoO2Cl2", "note": "3d5/2 of Mo in ClMoO2, bonded to 2 O and Cl, and to Si of the surface; its own record has a doubt; its sort is unchecked against measurements. Its energy was slow to settle, probably as electrons drifted into a level that the hole pulls down, so every functional's value may include some or all of that transfer.", "r²SCAN": 234.54, "HSE06": 234.99, "PBEsol": 234.13}, {"member": "MoOCl4", "note": "3d5/2 of Mo in Cl2MoO, bonded to O and 2 Cl, and to Si of the surface; its own record has a doubt; its sort is unchecked against measurements. Its energy was slow to settle, probably as electrons drifted into a level that the hole pulls down, so every functional's value may include some or all of that transfer.", "r²SCAN": 234.28, "HSE06": 234.68, "PBEsol": 234.02}, {"member": "MoCl5", "note": "3d5/2 of Mo in Cl3Mo, bonded to 3 Cl, and to 4 Si of the surface; its own record has a doubt; its sort is unchecked against measurements", "r²SCAN": 233.61, "HSE06": 233.87, "PBEsol": 233.35}, {"member": "Mo(CO)6", "note": "", "r²SCAN": 233.37, "HSE06": 233.46, "PBEsol": 233.2}], "agreement": {"margin": 0.1, "all methods": {"on_each_member's_sign": {"agree": 4, "disagree": 0}, "on_each_pair's_order": {"agree": 6, "disagree": 0}}, "HSE06 against r²SCAN": {"on_each_member's_sign": {"agree": 4, "disagree": 0}, "on_each_pair's_order": {"agree": 6, "disagree": 0}, "mean_difference": 0.3, "mean_absolute_difference_as_percent_of_the_mean_size": 0.1, "mean_absolute_difference_in_changes_between_members_as_percent_of_their_mean_size": 29.2}, "PBEsol against r²SCAN": {"on_each_member's_sign": {"agree": 4, "disagree": 0}, "on_each_pair's_order": {"agree": 6, "disagree": 0}, "mean_difference": -0.275, "mean_absolute_difference_as_percent_of_the_mean_size": 0.1, "mean_absolute_difference_in_changes_between_members_as_percent_of_their_mean_size": 17.2}}}, {"quantity": "shift of the named atom's line from the free molecule's, in eV", "methods_and_checks": ["Plane-wave PAW DFT in VASP 6.6.1, as the difference of total energies with and without a core hole, corrected on a surface for the hole's periodic images. Each functional takes the same structure, which r²SCAN+rVV10 in our DFT code relaxed, mostly from a learned potential's proposal. Each element's binding energies are tied to one measured line, so the functionals' agreement on their size shows little, and it's their changes between members that test them. The runs have a frozen core, and on our test molecules r²SCAN's 2p shifts of Al, Si, P and S were on average 6 to 7% larger than all-electron PySCF's, by up to 0.6 eV, and some metals' were off by as large a share or more. A small shift whose initial- and final-state parts nearly cancel can be off by a larger one. A member with unlike atoms of an element gives the sort that its note names. Unless the quantity names an element, that atom can be of another element from one member to the next, as the one that binds comes first. Outside metals each face has its own zero, its vacuum level, so a change of binding energy between faces includes that of their potentials, and spectra wouldn't show it as it stands. Members can differ in their site and coverage, and their own records have the known errors."], "members": [{"member": "MoO2Cl2", "note": "3d5/2 of Mo in ClMoO2, bonded to 2 O and Cl, and to Si of the surface; counted from free MoO2Cl2's Mo bonded to 2 O and 2 Cl; its own record has a doubt; its sort is unchecked against measurements. Its energy was slow to settle, probably as electrons drifted into a level that the hole pulls down, so every functional's value may include some or all of that transfer.", "r²SCAN": -5.08, "HSE06": -5.28, "PBEsol": -5.01}, {"member": "MoOCl4", "note": "3d5/2 of Mo in Cl2MoO, bonded to O and 2 Cl, and to Si of the surface; counted from free MoOCl4's Mo bonded to O and 4 Cl; its own record has a doubt; its sort is unchecked against measurements. Its energy was slow to settle, probably as electrons drifted into a level that the hole pulls down, so every functional's value may include some or all of that transfer.", "r²SCAN": -5.8, "HSE06": -6.11, "PBEsol": -5.51}, {"member": "Mo(CO)6", "note": "", "r²SCAN": -1.48, "HSE06": -1.39, "PBEsol": -1.59}], "agreement": {"margin": 0.1, "all methods": {"on_each_member's_sign": {"agree": 3, "disagree": 0}, "on_each_pair's_order": {"agree": 3, "disagree": 0}}, "HSE06 against r²SCAN": {"on_each_member's_sign": {"agree": 3, "disagree": 0}, "on_each_pair's_order": {"agree": 3, "disagree": 0}, "mean_difference": -0.14, "mean_absolute_difference_as_percent_of_the_mean_size": 4.9, "mean_absolute_difference_in_changes_between_members_as_percent_of_their_mean_size": 9.3}, "PBEsol against r²SCAN": {"on_each_member's_sign": {"agree": 3, "disagree": 0}, "on_each_pair's_order": {"agree": 3, "disagree": 0}, "mean_difference": 0.0833, "mean_absolute_difference_as_percent_of_the_mean_size": 3.8, "mean_absolute_difference_in_changes_between_members_as_percent_of_their_mean_size": 9.3}}}, {"quantity": "Cl 2p3/2 binding energy from the clean face's vacuum level, in eV", "methods_and_checks": ["Plane-wave PAW DFT in VASP 6.6.1, as the difference of total energies with and without a core hole, corrected on a surface for the hole's periodic images. Each functional takes the same structure, which r²SCAN+rVV10 in our DFT code relaxed, mostly from a learned potential's proposal. Each element's binding energies are tied to one measured line, so the functionals' agreement on their size shows little, and it's their changes between members that test them. The runs have a frozen core, and on our test molecules r²SCAN's 2p shifts of Al, Si, P and S were on average 6 to 7% larger than all-electron PySCF's, by up to 0.6 eV, and some metals' were off by as large a share or more. A small shift whose initial- and final-state parts nearly cancel can be off by a larger one. A member with unlike atoms of an element gives the sort that its note names. Unless the quantity names an element, that atom can be of another element from one member to the next, as the one that binds comes first. Outside metals each face has its own zero, its vacuum level, so a change of binding energy between faces includes that of their potentials, and spectra wouldn't show it as it stands. Members can differ in their site and coverage, and their own records have the known errors."], "members": [{"member": "MoO2Cl2", "note": "2p3/2 of Cl, bonded to Si of the surface; its sort is unchecked against measurements", "r²SCAN": 204.11, "HSE06": 204.05, "PBEsol": 204.02}, {"member": "MoOCl4", "note": "2p3/2 of Cl, bonded to Si of the surface; its sort is unchecked against measurements", "r²SCAN": 204.03, "HSE06": 203.95, "PBEsol": 203.96}, {"member": "MoCl5", "note": "2p3/2 of Cl in Cl3Mo, bonded to Mo, and to Si of the surface; its sort is unchecked against measurements", "r²SCAN": 204.57, "HSE06": 204.52, "PBEsol": 204.51}], "agreement": {"margin": 0.1, "all methods": {"on_each_member's_sign": {"agree": 3, "disagree": 0}, "on_each_pair's_order": {"agree": 2, "disagree": 0, "too_close_to_tell": 1}}, "HSE06 against r²SCAN": {"on_each_member's_sign": {"agree": 3, "disagree": 0}, "on_each_pair's_order": {"agree": 2, "disagree": 0, "too_close_to_tell": 1}, "mean_difference": -0.0633, "mean_absolute_difference_as_percent_of_the_mean_size": 0.0, "mean_absolute_difference_in_changes_between_members_as_percent_of_their_mean_size": 5.6}, "PBEsol against r²SCAN": {"on_each_member's_sign": {"agree": 3, "disagree": 0}, "on_each_pair's_order": {"agree": 2, "disagree": 0, "too_close_to_tell": 1}, "mean_difference": -0.0733, "mean_absolute_difference_as_percent_of_the_mean_size": 0.0, "mean_absolute_difference_in_changes_between_members_as_percent_of_their_mean_size": 5.6}}}, {"quantity": "O 1s binding energy from the clean face's vacuum level, in eV", "methods_and_checks": ["Plane-wave PAW DFT in VASP 6.6.1, as the difference of total energies with and without a core hole, corrected on a surface for the hole's periodic images. Each functional takes the same structure, which r²SCAN+rVV10 in our DFT code relaxed, mostly from a learned potential's proposal. Each element's binding energies are tied to one measured line, so the functionals' agreement on their size shows little, and it's their changes between members that test them. The runs have a frozen core, and on our test molecules r²SCAN's 2p shifts of Al, Si, P and S were on average 6 to 7% larger than all-electron PySCF's, by up to 0.6 eV, and some metals' were off by as large a share or more. A small shift whose initial- and final-state parts nearly cancel can be off by a larger one. A member with unlike atoms of an element gives the sort that its note names. Unless the quantity names an element, that atom can be of another element from one member to the next, as the one that binds comes first. Outside metals each face has its own zero, its vacuum level, so a change of binding energy between faces includes that of their potentials, and spectra wouldn't show it as it stands. Members can differ in their site and coverage, and their own records have the known errors."], "members": [{"member": "MoO2Cl2", "note": "1s of O in ClMoO2, bonded to Mo, and to Si of the surface; its sort is unchecked against measurements", "r²SCAN": 535.7, "HSE06": 535.61, "PBEsol": 535.78}, {"member": "MoOCl4", "note": "1s of O in Cl2MoO, bonded to Mo, and to Si of the surface; its own record has a doubt; its sort is unchecked against measurements. Its energy was slow to settle, probably as electrons drifted into a level that the hole pulls down, so every functional's value may include some or all of that transfer.", "r²SCAN": 536.42, "HSE06": 536.3, "PBEsol": 536.45}, {"member": "Mo(CO)6", "note": "", "r²SCAN": 538.65, "HSE06": 538.59, "PBEsol": 538.59}], "agreement": {"margin": 0.1, "all methods": {"on_each_member's_sign": {"agree": 3, "disagree": 0}, "on_each_pair's_order": {"agree": 3, "disagree": 0}}, "HSE06 against r²SCAN": {"on_each_member's_sign": {"agree": 3, "disagree": 0}, "on_each_pair's_order": {"agree": 3, "disagree": 0}, "mean_difference": -0.09, "mean_absolute_difference_as_percent_of_the_mean_size": 0.0, "mean_absolute_difference_in_changes_between_members_as_percent_of_their_mean_size": 2.0}, "PBEsol against r²SCAN": {"on_each_member's_sign": {"agree": 3, "disagree": 0}, "on_each_pair's_order": {"agree": 3, "disagree": 0}, "mean_difference": 0.0167, "mean_absolute_difference_as_percent_of_the_mean_size": 0.0, "mean_absolute_difference_in_changes_between_members_as_percent_of_their_mean_size": 4.7}}}, {"quantity": "shift from the substrate's own line, of a surface atom that the species has changed, in eV", "methods_and_checks": ["Plane-wave PAW DFT in VASP 6.6.1, as the difference of total energies with and without a core hole, corrected on a surface for the hole's periodic images. Each functional takes the same structure, which r²SCAN+rVV10 in our DFT code relaxed, mostly from a learned potential's proposal. Each element's binding energies are tied to one measured line, so the functionals' agreement on their size shows little, and it's their changes between members that test them. The runs have a frozen core, and on our test molecules r²SCAN's 2p shifts of Al, Si, P and S were on average 6 to 7% larger than all-electron PySCF's, by up to 0.6 eV, and some metals' were off by as large a share or more. A small shift whose initial- and final-state parts nearly cancel can be off by a larger one. A member with unlike atoms of an element gives the sort that its note names. Unless the quantity names an element, that atom can be of another element from one member to the next, as the one that binds comes first. Outside metals each face has its own zero, its vacuum level, so a change of binding energy between faces includes that of their potentials, and spectra wouldn't show it as it stands. Members can differ in their site and coverage, and their own records have the known errors."], "members": [{"member": "MoO2Cl2", "note": "2p3/2 of surface Si bonded to 3 Si, and to O of the species; its sort is unchecked against measurements", "r²SCAN": 0.74, "HSE06": 0.75, "PBEsol": 0.67}, {"member": "MoOCl4", "note": "2p3/2 of surface Si bonded to 3 Si, and to O of the species; its sort is unchecked against measurements", "r²SCAN": 1.24, "HSE06": 1.24, "PBEsol": 1.14}, {"member": "MoCl5", "note": "2p3/2 of surface Si bonded to 3 Si, and to Cl of the species; its sort is unchecked against measurements", "r²SCAN": 0.87, "HSE06": 0.9, "PBEsol": 0.77}, {"member": "Mo(CO)6", "note": "2p3/2 of surface Si bonded to 3 Si, and to C of the species; its sort is unchecked against measurements", "r²SCAN": 1.03, "HSE06": 1.06, "PBEsol": 0.93}], "agreement": {"margin": 0.1, "all methods": {"on_each_member's_sign": {"agree": 4, "disagree": 0}, "on_each_pair's_order": {"agree": 5, "disagree": 0, "too_close_to_tell": 1}}, "HSE06 against r²SCAN": {"on_each_member's_sign": {"agree": 4, "disagree": 0}, "on_each_pair's_order": {"agree": 6, "disagree": 0}, "mean_difference": 0.0175, "mean_absolute_difference_as_percent_of_the_mean_size": 1.8, "mean_absolute_difference_in_changes_between_members_as_percent_of_their_mean_size": 6.6}, "PBEsol against r²SCAN": {"on_each_member's_sign": {"agree": 4, "disagree": 0}, "on_each_pair's_order": {"agree": 5, "disagree": 0, "too_close_to_tell": 1}, "mean_difference": -0.0925, "mean_absolute_difference_as_percent_of_the_mean_size": 9.5, "mean_absolute_difference_in_changes_between_members_as_percent_of_their_mean_size": 5.4}}}]}